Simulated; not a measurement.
{"formula": "MgVSn4", "space_group": "I4/mcm", "property": "relaxed structure and formation energy", "method": {"name": "r²SCAN", "program": "dft", "known_error": "On magnetic metals in our tests, it missed measured formation enthalpies by 0.08 eV per atom and volumes by 2% on average. Its competing phases and elements may have used any of our builds. Put on one zero, their energies agreed within 0.13 meV per atom in nine of ten, but about one magnetic run in fifty ended in another state."}, "notes": ["A learned potential took the relaxation's first steps, and DFT finished it. No distortion of lower symmetry was looked for, except any that an order of spins or orbitals brings, so the crystal may be unstable against one.", "The values with spin–orbit coupling rest on a further run, with no atom moved and the spins started along c. All the others leave it out.", "The hull is built from a list of measured and predicted phases of these elements, in the same method. Most of those were relaxed by a learned potential and then loosely by DFT, which in a few left the potential's cell as it was.", "In our tests the cohesive energies of 22 transition metals missed by 0.4 eV per atom on average, and a compound carries its elements' errors in proportion.", "The states at the Fermi level are averaged over about 0.1 eV.", "The formation energy is relative to hcp Mg, bcc V and grey Sn.", "Our list of phases has no other structure of this formula, so none was compared.", "r²SCAN puts grey tin, the reference for Sn, about 0.1 eV per atom too far below white tin, the metal (against the real difference in Mehl et al., arXiv:2010.07168). So a metal's formation energy can be about 0.1 eV too high for each Sn atom, as our fit to measured intermetallics also finds, with a wide scatter. That changes its energy above the hull only where elemental Sn is a competing phase.", "r²SCAN can give a metal moments that are too large, or that the real one lacks, and can choose the wrong order."], "structure": {"cell": {"a": 6.901, "c": 11.62}, "sites": [["Mg", "4c", 0, 0, 0], ["V", "4a", 0, 0, 0.25], ["Sn", "16l", 0.156, 0.656, 0.1379]], "relaxed_in": "r²SCAN", "before_relaxation": {"source": "a calculated one from the Alexandria database", "space_group": "I4/mcm", "cell": {"a": 6.93, "c": 11.652}, "sites": [["Mg", "4c", 0, 0, 0], ["V", "4a", 0, 0, 0.25], ["Sn", "16l", 0.1571, 0.6571, 0.14]]}}, "values": {"formation_energy_eV_per_atom": -0.023, "energy_above_hull_meV_per_atom": 85, "cohesive_energy_eV_per_atom": 3.26, "band_gap_eV": 0.0, "states_at_fermi_level_per_eV_per_atom": 0.39, "unenhanced_sommerfeld_coefficient_mJ_per_K2_per_mol_of_atoms": 0.93, "density_g_per_cm3": 6.6, "volume_Å3_per_atom": 23.05, "magnetic_order": "ferromagnetic", "kind_of_order_is_decided_in_this_method": true, "net_moment_μB_per_formula_unit": 2.69, "formation_energy_with_spin_orbit_eV_per_atom": -0.022, "band_gap_with_spin_orbit_eV": 0.0, "states_at_fermi_level_with_spin_orbit_per_eV_per_atom": 0.37, "dimensions_of_bonding": 3, "is_polar": false, "nearest_neighbours_Å": {"Mg–V": 2.9, "V–Sn": 2.91}, "neighbours": {"Mg": "2 V at 2.90 Å and 8 Sn at 3.06 Å", "V": "2 Mg at 2.90 Å and 8 Sn at 2.91 Å", "Sn": "2 V at 2.91 Å, 5 Sn at 3.04 to 3.38 Å and 2 Mg at 3.06 Å"}, "lowest_mixture_of_other_formulas": [{"formula": "Sn", "share_of_atoms": 0.5}, {"formula": "Mg2Sn", "space_group": "Fm-3m", "share_of_atoms": 0.25, "formation_energy_eV_per_atom": -0.26, "structure_is_from": "the Materials Project"}, {"formula": "V2Sn", "space_group": "I4/mmm", "share_of_atoms": 0.25, "formation_energy_eV_per_atom": -0.17, "structure_is_from": "OQMD"}], "energy_above_that_mixture_meV_per_atom": 85}, "run_times": {"relaxation_and_ground_state": ["The learned potential PET-OMat, first guess at the structure, which DFT may not use (12 atoms): 9 s on 4 vCPUs (AMD EPYC).", "r²SCAN single point, 5 runs (12 atoms): from 8 s (200 k-points, light settings) to 20 s (200 k-points, spin-polarised, light settings) on 4 vCPUs (AMD EPYC), summing to 68 s.", "r²SCAN single point, 10 runs (spin-polarised): from 11 s (24 atoms, 100 k-points, light settings) to 84 s (48 atoms, 100 k-points) on 16 vCPUs (AMD EPYC), summing to 4.6 min.", "r²SCAN relaxation, 7 runs (spin-polarised): from 16 s (12 atoms, 7×7×7 k-mesh, 4 steps) to 2.9 min (48 atoms, 100 k-points, 4 steps) on 16 vCPUs (AMD EPYC), summing to 5.9 min.", "r²SCAN single point with band energies (12 atoms, 400 k-points, bands at 90 k-points, spin-polarised): 25 s on 16 vCPUs (AMD EPYC).", "r²SCAN single point with density of states (12 atoms, 75 k-points, 600-point k-mesh for the density of states, spin-polarised): 10 s on 16 vCPUs (AMD EPYC).", "r²SCAN+SOC single point with density of states (12 atoms, 75 k-points, 600-point k-mesh for the density of states): 35 s on 16 vCPUs (AMD EPYC).", "Together these used 3.2 vCPU-hours."]}}